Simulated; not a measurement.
{"formula": "Ga2SiF6", "space_group": "Pnnm", "property": "electric field gradients and quadrupole couplings", "method": {"name": "r²SCAN", "program": "dft", "known_error": "In our tests on 74 crystals, 83 quadrupole couplings of various elements lay typically 10% from the measured ones, and within 25% four times in five, though small ones can be far off."}, "notes": ["The gradients are for atoms at rest. Vzz is the tensor's principal value of largest size. A coupling is the size of eQVzz/h, for the isotope's tabulated quadrupole moment Q (Stone, IAEA, INDC(NDS)-0833, 2021). A site's number counts its element's sites in the structure's order.", "The remaining notes are on the crystal's structure and ground state.", "The gap of a halide in r²SCAN is typically 25 to 35% too narrow, by our tests."], "caution": "Some of these results are doubtful; see the notes after them.", "values": {"sites": {"Ga": {"Vzz_1e21_V_per_m2": -4.03, "asymmetry": 0.04, "Vzz_axis": "at 45° to its shortest bond (to F)", "isotope": "69Ga", "quadrupole_coupling_size_MHz": 16.6, "highest_NQR_line_MHz": 8.33}, "Si": {"Vzz_1e21_V_per_m2": -0.139, "asymmetry": 0.84}, "F1": {"Vzz_1e21_V_per_m2": 11.6, "asymmetry": 0.22}, "F2": {"Vzz_1e21_V_per_m2": 11.8, "asymmetry": 0.29}}}, "structure": {"cell": {"a": 7.27, "b": 7.873, "c": 5.353}, "sites": [["Ga", "4g", 0.4263, 0.2182, 0], ["Si", "2a", 0, 0, 0], ["F", "4g", 0.1108, 0.1902, 0], ["F", "8h", 0.1457, 0.9284, 0.2245]], "relaxed_in": "r²SCAN", "starting_structure": "a calculated one from the Alexandria database"}, "ground_state": {"method": "r²SCAN", "program": "dft", "energy_above_hull_meV_per_atom": 104, "magnetic_order": "none"}, "notes_on_the_results": {"notes": ["Among the atoms of Ga, Vzz lies along 2 different directions.", "By Löwdin's projections, Ga's p orbital along the axis of Vzz holds 0.29 electrons, and the two across it 0.16 each on average. These counts move charge from anions to cations, so they compare only between sites with like neighbours, and to about 0.03 electron. In our tests an imbalance of under 0.2 electron followed the gradient poorly.", "Where the asymmetry is near 1, Vzz's sign and axis say little.", "The remaining notes are on the crystal's structure and ground state.", "The crystal's relaxation began in space group P2_1/c with 18 atoms in the primitive cell, and ended within 0.03 Å of the higher symmetry of space group Pnnm."]}, "run_times": {"this_property": ["r²SCAN single point with electric field gradients (18 atoms, 128 k-points): 10 s on 16 vCPUs (AMD EPYC).", "r²SCAN single point (18 atoms, 128 k-points): 12 s on 16 vCPUs (AMD EPYC).", "Together these used 5.9 vCPU-minutes."]}}